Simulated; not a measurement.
{"formula": "TaRh3", "space_group": "Pm-3m", "property": "pair of antisites", "of": {"defect": "Rh and Ta on each other's sites", "charge": 0}, "method": {"name": "r²SCAN supercell, relaxed in a fixed cell", "program": "dft", "known_error": "It wasn't checked against measurement; in seven tests a larger cell changed it by up to 0.34 eV, and may change it by more where the two atoms aren't neighbours or leave their sites."}, "notes": ["Two nearby atoms of unlike elements, from among Rh and Ta, were exchanged in a supercell of 48 atoms that repeats every 9.5 Å, and all atoms were relaxed in the fixed cell.", "The values leave out spin–orbit coupling."], "values": {"energy_to_exchange_two_nearby_atoms_eV": 3.14}, "structure": {"cell": {"a": 3.864}, "sites": [["Ta", "1a", 0, 0, 0], ["Rh", "3c", 0, 0.5, 0.5]], "relaxed_in": "r²SCAN", "starting_structure": "a measured one from the Crystallography Open Database"}, "ground_state": {"method": "r²SCAN", "program": "dft", "energy_above_hull_meV_per_atom": 0, "magnetic_order": "none"}, "notes_on_the_results": {"notes": ["The pair is Rh–Ta (2.73 Å), whose exchange takes 3.14 eV.", "The mean distance to the atoms that were nearest to each site goes from 2.73 to 2.75 Å with Ta on Rh's site and from 2.73 to 2.71 Å with Rh on Ta's site.", "A learned potential (PET-OMat) gave DFT its first guess, and found no other low minimum by pushing the atoms around this pair, leaving aside any in which it goes back."]}, "run_times": {"this_property": ["The learned potential PET-OMat, relaxations of a supercell with an antisite pair (48 atoms, 1 defect position): 22 s on 16 vCPUs (AMD EPYC).", "r²SCAN relaxation in a fixed cell, 2 runs (48 atoms, 3×3×3 k-mesh): 5.1 min (4 steps) and 7.1 min (6 steps) on 16 vCPUs (AMD EPYC).", "r²SCAN single point, 3 runs (48 atoms): from 6.2 min (3×3×3 k-mesh, spin-polarised) to 11 min (6×6×6 k-mesh) on 16 vCPUs (AMD EPYC), summing to 24 min.", "r²SCAN single point, 2 runs (4 atoms): 8 s (324 k-points) and 44 s (2,592 k-points) on 4 vCPUs (Intel Xeon).", "Together these used 9.7 vCPU-hours.", "Its runs, timed or not, include those on the perfect crystal."]}}